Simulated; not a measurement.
{"formula": "Rb2ZnBiH", "space_group": "P2_1/m", "property": "electric field gradients and quadrupole couplings", "method": {"name": "r²SCAN+rVV10", "program": "dft", "known_error": "In our tests on 74 crystals, 83 quadrupole couplings of various elements lay typically 10% from the measured ones, and within 25% four times in five, though small ones can be far off."}, "notes": ["The gradients are for atoms at rest. Vzz is the tensor's principal value of largest size. A coupling is the size of eQVzz/h, for the isotope's tabulated quadrupole moment Q (Stone, IAEA, INDC(NDS)-0833, 2021, and for Bi arXiv:2503.19488). A site's number counts its element's sites in the structure's order. The gradients are calculated with harder PAW data than usual, which can change the gradients at elements other than Bi by about a tenth.", "Spin–orbit coupling is left out, which can move the gradients at and beside Bi. In our tests it moved some heavy elements' by next to nothing, and Bi's in Bi₂Se₃ by over half.", "Our tests had no ²H.", "The remaining notes are on the crystal's structure and ground state.", "Without spin–orbit coupling, the gap in r²SCAN+rVV10 of a compound of Pb, Bi or Po can be far wider than the real one, as it is in PbTe and Bi₂Te₃.", "With spin–orbit coupling a gap in r²SCAN+rVV10 is usually too narrow, so it needn't be nearer the real one than the gap without."], "caution": "Some of these results are doubtful; see the notes after them.", "structure": {"cell": {"a": 7.374, "b": 4.573, "c": 10.222, "beta": 108.92}, "sites": [["Rb", "2e", 0.2013, 0.25, 0.4014], ["Rb", "2e", 0.2149, 0.25, 0.9614], ["Zn", "2e", 0.5502, 0.25, 0.7646], ["Bi", "2e", 0.6528, 0.25, 0.2861], ["H", "2e", 0.7904, 0.25, 0.8287]], "relaxed_in": "r²SCAN+rVV10", "starting_structure": "a calculated one from the Alexandria database"}, "values": {"sites": {"Rb1": {"Vzz_1e21_V_per_m2": -2.63, "asymmetry": 0.82, "isotope": "87Rb", "quadrupole_coupling_size_MHz": 8.49, "highest_NQR_line_MHz": 4.69}, "Rb2": {"Vzz_1e21_V_per_m2": -2.53, "asymmetry": 0.04, "isotope": "87Rb", "quadrupole_coupling_size_MHz": 8.16, "highest_NQR_line_MHz": 4.08}, "Zn": {"Vzz_1e21_V_per_m2": 14.7, "asymmetry": 0.16, "isotope": "67Zn", "quadrupole_coupling_size_MHz": 43.3, "highest_NQR_line_MHz": 12.9}, "Bi": {"Vzz_1e21_V_per_m2": 28.3, "asymmetry": 0.51, "Vzz_axis": "along b", "isotope": "209Bi", "quadrupole_coupling_size_MHz": 288, "highest_NQR_line_MHz": 47.1}, "H": {"Vzz_1e21_V_per_m2": 0.61, "asymmetry": 0.08, "isotope": "2H", "quadrupole_coupling_size_MHz": 0.042, "highest_NQR_line_MHz": 0.033}}}, "ground_state": {"method": "r²SCAN+rVV10", "program": "dft", "energy_above_hull_meV_per_atom": 27, "magnetic_order": "none"}, "notes_on_the_results": {"notes": ["By Löwdin's projections, Bi's p orbital along the axis of Vzz holds 1.41 electrons, and the two across it 1.60 each on average. These counts move charge from anions to cations, so they compare only between sites with like neighbours, and to about 0.03 electron. In our tests an imbalance of under 0.2 electron followed the gradient poorly.", "Where the asymmetry is near 1, Vzz's sign and axis say little."]}, "run_times": {"this_property": ["r²SCAN+rVV10 single point with electric field gradients (10 atoms, 120 k-points, 800 eV cutoff): 11 s on 16 vCPUs (AMD EPYC).", "r²SCAN+rVV10 single point (10 atoms, 120 k-points): 12 s on 16 vCPUs (Intel Xeon).", "Together these used 6.1 vCPU-minutes."]}}